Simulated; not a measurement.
{"formula": "Rh2In2Sn", "space_group": "P-3m1", "property": "relaxed structure and formation energy", "method": {"name": "r²SCAN", "program": "dft", "known_error": "On alloys and other crystals with few anions or none in our tests, it missed measured formation enthalpies by 0.05 eV per atom and volumes by 1.5% on average. Its competing phases and elements may have used any of our builds. Put on one zero, their energies agreed within 0.13 meV per atom in nine of ten, but about one magnetic run in fifty ended in another state."}, "notes": ["A learned potential took the relaxation's first steps, and DFT finished it. No distortion of lower symmetry was looked for, except any that an order of spins or orbitals brings, so the crystal may be unstable against one.", "The values with spin–orbit coupling rest on a further run, with no atom moved. All the others leave it out.", "The hull is built from a list of measured and predicted phases of these elements, in the same method. Most of those were relaxed by a learned potential and then loosely by DFT, which in a few left the potential's cell as it was.", "In our tests the cohesive energies of 22 transition metals missed by 0.4 eV per atom on average, and a compound carries its elements' errors in proportion.", "The states at the Fermi level are averaged over about 0.1 eV.", "The formation energy is relative to fcc Rh, tetragonal In and grey Sn.", "Our list of phases has no other structure of this formula, so none was compared.", "r²SCAN puts grey tin, the reference for Sn, about 0.1 eV per atom too far below white tin, the metal (against the real difference in Mehl et al., arXiv:2010.07168). So a metal's formation energy can be about 0.1 eV too high for each Sn atom, as our fit to measured intermetallics also finds, with a wide scatter. That changes its energy above the hull only where elemental Sn is a competing phase."], "values": {"formation_energy_eV_per_atom": -0.477, "energy_above_hull_meV_per_atom": 10, "cohesive_energy_eV_per_atom": 4.26, "band_gap_eV": 0.0, "states_at_fermi_level_per_eV_per_atom": 0.41, "unenhanced_sommerfeld_coefficient_mJ_per_K2_per_mol_of_atoms": 0.95, "density_g_per_cm3": 9.62, "volume_Å3_per_atom": 19.13, "magnetic_order": "none", "formation_energy_with_spin_orbit_eV_per_atom": -0.475, "band_gap_with_spin_orbit_eV": 0.0, "states_at_fermi_level_with_spin_orbit_per_eV_per_atom": 0.41, "dimensions_of_bonding": 3, "is_polar": false, "nearest_neighbours_Å": {"Rh–Sn": 2.69, "Rh–In": 2.76}, "neighbours": {"Rh": "3 Sn at 2.69 Å, 5 In (1 at 2.76, 1 at 2.81 and 3 at 2.84 Å) and 3 Rh at 3.03 Å", "In": "5 Rh (1 at 2.76, 1 at 2.81 and 3 at 2.84 Å), 3 In at 3.00 Å and 3 Sn at 3.26 Å", "Sn": "6 Rh at 2.69 Å and 6 In at 3.26 Å"}, "lowest_mixture_of_other_formulas": [{"formula": "Rh5In6", "space_group": "P-3m1", "share_of_atoms": 0.524, "formation_energy_eV_per_atom": -0.512, "structure_is_from": "our own calculations"}, {"formula": "Rh3In3Sn4", "space_group": "Im-3m", "share_of_atoms": 0.381, "formation_energy_eV_per_atom": -0.452, "structure_is_from": "our own calculations"}, {"formula": "RhSn", "space_group": "Pnma", "share_of_atoms": 0.095, "formation_energy_eV_per_atom": -0.488, "structure_is_by_analogy": true}], "energy_above_that_mixture_meV_per_atom": 10}, "structure": {"cell": {"a": 4.455, "c": 5.564}, "sites": [["Rh", "2d", "1/3", "2/3", 0.1441], ["In", "2d", "1/3", "2/3", 0.6396], ["Sn", "1a", 0, 0, 0]], "relaxed_in": "r²SCAN", "before_relaxation": {"source": "a calculated one from the Alexandria database", "space_group": "P-3m1", "cell": {"a": 4.501, "c": 5.604}, "sites": [["Rh", "2d", "1/3", "2/3", 0.1435], ["In", "2d", "1/3", "2/3", 0.6391], ["Sn", "1a", 0, 0, 0]]}}, "notes_on_the_results": {"notes": ["The RhSn in the mixture lies 27 meV per atom below a measured form, which is in space group P2_13 (COD 1538742).", "The relaxed crystal is itself among the listed phases, one from Alexandria.", "No lower state came from starting with parallel spins."]}, "run_times": {"relaxation_and_ground_state": ["The learned potential PET-MAD, first guess at the structure, which DFT may not use (5 atoms): 20 s on 4 vCPUs (AMD EPYC).", "r²SCAN single point, 5 runs (5 atoms): from 5 s (448 k-points, light settings) to 11 s (972 k-points) on 4 vCPUs (Intel Xeon), summing to 43 s.", "r²SCAN relaxation, 2 runs (5 atoms): 10 s (972 k-points, 5 steps) and 12 s (525 k-points, 4 steps) on 4 vCPUs.", "r²SCAN single point with band energies (5 atoms, 525 k-points, bands at 231 k-points): 23 s on 4 vCPUs (Intel Xeon 6975P-C).", "r²SCAN single point with density of states (5 atoms, 243 k-points, 1,944-point k-mesh for the density of states): 6 s on 4 vCPUs (AMD EPYC 9R45).", "r²SCAN+SOC single point with density of states (5 atoms, 243 k-points, 1,944-point k-mesh for the density of states): 22 s on 16 vCPUs (Intel Xeon Platinum 8259CL).", "Together these used 13 vCPU-minutes."]}}